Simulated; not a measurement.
{"formula": "SnV6O12", "space_group": "R-3", "property": "orbital make-up of the electronic states", "method": {"name": "r²SCAN+U (U = 1 eV on V), with Löwdin's projections of the states", "program": "our DFT code", "known_error": "In our tests on eleven compounds of Cr to Ni, VASP's U, which acts on other orbitals than our DFT code's, gave the d states 1 to 9 points more of the valence edge, in one made the lowest empty state another band's, and moved the d states' centre up by up to 0.4 eV and the anion's p down by up to 0.6 in the five where those were compared, while another choice of orbitals often changes a share by 10 to 60% of itself."}, "notes": ["Our DFT code projects the states on free atoms' orbitals, made orthogonal by Löwdin's method, and our own script averages over energy, so counts and shares are approximate.", "A shell's centre is the mean energy of the middle 80% of its filled states, over all its element's atoms, and its marks are the means around their 10% and 90% points. Its count includes its share of the bonds, so a formally empty shell has one too.", "What a shell has below the lowest energy that is counted, as in the 2s bands of N, O and F, is left out, so its count can be short.", "Energies are from the Fermi level, and states are counted down to −12 eV, or −17 for Sn 5s. A shell may have gaps between its marks, so its centre is a mean and needn't be a level. Weight in a distant band can pull a mark far out, and the centre too.", "The U lowers the filled states of the shell that it acts on and raises the empty ones, so these figures depend on its size.", "Densities of states are of both spins, and are converged to about 5%, except beside narrow peaks and in dips. Those at the Fermi level are averaged over about 0.1 eV, so beside a steep edge they take in its tail.", "The rest of the states lies in shells that aren't named, such as most elements' outer s, or in no orbital, as between the atoms. Most metals' empty p shells aren't projected on, so their neighbours' counts and shares take in part of that weight.", "These states are calculated without spin–orbit coupling, which would split Sn 5p.", "The remaining notes are on the crystal's structure and ground state.", "r²SCAN+U can choose the wrong magnetic order, or give one to a crystal that really has none."], "caution": "The crystal's structure or ground state is in some doubt; see the notes after the results.", "values": {"filled_shells": {"Sn 5s": {"electrons_per_atom": 0.6, "centre_eV": -8.55, "lower_mark_eV": -8.8, "upper_mark_eV": -5.9}, "Sn 5p": {"electrons_per_atom": 0.8, "centre_eV": -6.21, "lower_mark_eV": -7.1, "upper_mark_eV": -3.6}, "V 3d": {"electrons_per_atom": 3.0, "centre_eV": -2.97, "lower_mark_eV": -6.4, "upper_mark_eV": -0.4}, "O 2p": {"electrons_per_atom": 5.0, "centre_eV": -4.58, "lower_mark_eV": -6.7, "upper_mark_eV": -2.5}}, "states_at_the_fermi_level_per_eV_per_atom": 0.25, "mean_states_per_eV_per_atom_in_ranges_from_the_fermi_level": {"−1.5 to 0 eV": 0.35, "−0.3 to 0 eV": 0.32, "0 to 0.3 eV": 0.27, "0 to 1.5 eV": 0.12}, "shares_at_the_fermi_level_percent": {"V 3d": 74, "O 2p": 24, "the rest": 3}, "states_at_the_fermi_level_per_eV_per_atom_of_its_element": {"Sn 5s": 0.002, "Sn 5p": 0.009, "V 3d": 0.58, "O 2p": 0.093}}, "structure": {"cell": {"a": 8.962, "c": 8.237}, "sites": [["Sn", "3a", 0, 0, 0], ["V", "18f", 0.0355, 0.7863, 0.6434], ["O", "18f", 0.0208, 0.8136, 0.8786], ["O", "18f", 0.0293, 0.8186, 0.3866]], "relaxed_in": "r²SCAN+U (U = 1 eV on V)", "starting_structure": "a calculated one from the Alexandria database"}, "ground_state": {"method": "r²SCAN+U", "program": "our DFT code", "energy_above_hull_meV_per_atom": 61, "magnetic_order": "ferromagnetic", "kind_of_order_is_decided_in_this_method": false}, "notes_on_the_results": {"notes": ["Within 1.5 eV of the Fermi level the density of states, per eV and atom and averaged over about 0.1 eV, is highest (0.54) at −0.50 eV. It stays above half of that from −1.03 to −0.08 eV. Unaveraged, it is under 0.002, as in a gap or a very light band, from about +0.37 to +0.92 eV.", "The remaining notes are on the crystal's structure and ground state.", "The search of magnetic orders also led to another form, with space group R-3 and 10.14 Å³ per atom, which is 5 meV per atom lower.", "The magnetic order is undecided, since the lowest states are too close to rank with confidence.", "The electrons with a U may settle in several states, and this is the lowest that a search found in this cell.", "The crystal comes out as a metal with its U, which suits insulators: a U favours moments, and an order of charges or orbitals that would open a gap can be missed."]}, "run_times": {"this_property": ["Our DFT code, r²SCAN+U single point with density of states (19 atoms, 7×7×7 k-mesh, 12×12×12 k-mesh for the density of states, spin-polarised): 60 s on 16 vCPUs (AMD EPYC)."]}}